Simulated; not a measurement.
{"material": "YGa₂ on SiGe(110)", "family": "metallic compounds on silicon and germanium", "design": {"semiconductor": "SiGe", "face": "(110)", "contact": "YGa2"}, "name": "YGa₂ on SiGe(110)", "semiconductor": "SiGe", "semiconductor_face": "(110)", "contact": "YGa2", "contact_structure": "relaxed from COD 1523117", "contact_space_group": "P6/mmm", "spin": "none, so any magnetic order is left out", "terminating_element": null, "segregated_element": null, "method": "Periodic cells of alternating semiconductor and contact, each with two interfaces and its own orientation of the contact, which takes the strain. The learned potential PET-MAD chose each cell's endings and arrangement. Our DFT code then relaxed all but the semiconductor's middle in r²SCAN (PAW, 480 eV). A barrier joins r²SCAN's Fermi level to the bulk's HSE06 band edges through the electrostatic potential in that middle, with spin–orbit coupling in the valence edge. It and the interface energy are means of the cell's two interfaces. The interface energy is against the bulk semiconductor and the strained contact, whose strain energy is the learned potential's, at the chemical potentials given, which are in the middle of any range that is left free, and against the pure element for any added atoms. That with no reservoir has each cell at the potentials that favour it least, of those that the two crystals allow. A relaxation has settled once its forces are under 0.12 eV/Å and the next step promises under 0.03 eV, or once they are under 0.35 eV/Å and two steps have gained under 0.03 eV.", "check_against_measurements": {"summary": "This method failed its comparison with measurements on such contacts. Against published barriers of 12 compound contacts on Si and Ge, half of them sputtered nitrides and most with one reading, it was 0.30 eV off (root mean square). The difference between two contacts was 0.36 eV off, which is worse than the 0.26 eV of predicting none, and had the right sign in only 7 of 18 pairs that differ by 0.2 eV or more. Three of the nitrides, including the worst miss, had an amorphous layer at the interface, which the calculation lacks, but it fails without them too. SiGe and interface energies are unchecked. So these values are this method's, and aren't known to be a real contact's.", "properties": {}}, "notes": ["every interface is clean and at 0 K; the search lets the outer 3 to 4 Å of each crystal mix, which for a reactive metal can take up most or all of the contact, as that may be only 11 Å thick", "the search is short and can miss the lowest arrangement, and the barriers have no image lowering or band bending", "the k-mesh is shifted to leave out the zone's centre, so states at a band's very edge aren't sampled; a negative barrier means that the Fermi level lies in the band, and its size is rough", "VASP supplied the band edges' small steps from the k-mesh to the true extrema, and the spin–orbit shift", "SiGe is an ordered crystal, which stands for the alloy with equal parts"], "caution": "Some of these results are doubtful; see the notes after them.", "electron_barrier_eV": 0.61, "hole_barrier_eV": 0.43, "hse06_band_gap_eV": 1.03, "interface_energy_J_per_m2": 0.51, "interface_energy_with_no_reservoir_J_per_m2": 1.13, "values_are": "means over the cells", "cells_without_a_result": 0, "barrier_standard_error_eV": 0.07, "barrier_standard_error_is": "from the 0.14 eV by which such a contact's cells usually scatter", "chemical_potentials_against_the_elements_eV": {"Si": 0.01, "Ge": 0.01, "Y": -1.19, "Ga": -0.59}, "cells": [{"contact_face": "(10-11)", "contact_strains_percent": [0.9, -6.1], "area_angstrom2": 87.0, "formula": "Ga30Ge51Si48Y21", "electron_barrier_eV": 0.6, "hole_barrier_eV": 0.43, "interface_energy_J_per_m2": 0.41, "rough_electron_barriers_at_the_semiconductors_upper_and_lower_faces_from_the_field_in_its_middle_eV": [0.55, 0.66], "k_mesh": [4, 2, 1], "largest_force_eV_per_angstrom": 0.075, "relaxation_settled": true, "thickest_mixed_layer_angstrom": 2.7, "contact_atoms": 51, "contact_atoms_over_3.6_angstrom_from_the_semiconductors": 26, "structure_from_the_learned_potential": {"lattice_angstrom": [[7.841, 0.0, 0.0], [0.0, 11.089, 0.0], [1.964, -1.92, 36.629]], "species": ["Y", "Y", "Y", "Y", "Ga", "Ga", "Ga", "Ga", "Ge", "Ga", "Ga", "Ga", "Y", "Y", "Y", "Ge", "Y", "Ge", "Ge", "Si", "Ge", "Si", "Ge", "Ge", "Ge", "Si", "Si", "Si", "Si", "Si", "Si", "Ge", "Ge", "Si", "Si", "Ge", "Ge", "Si", "Si", "Si", "Si", "Ge", "Ge", "Ge", "Ge", "Si", "Si", "Si", "Si", "Ge", "Ge", "Ge", "Ge", "Si", "Si", "Si", "Si", "Ge", "Ge", "Ge", "Ge", "Si", "Si", "Si", "Si", "Ge", "Ge", "Ge", "Ge", "Si", "Si", "Si", "Si", "Ge", "Ge", "Ge", "Ge", "Si", "Si", "Si", "Si", "Ge", "Ge", "Ge", "Ge", "Si", "Si", "Si", "Si", "Ge", "Ge", "Ge", "Ge", "Ge", "Ge", "Si", "Ge", "Ge", "Si", "Si", "Si", "Si", "Si", "Ge", "Ge", "Si", "Si", "Ge", "Ge", "Y", "Ge", "Ge", "Ge", "Si", "Y", "Y", "Y", "Y", "Ga", "Ga", "Si", "Ga", "Ga", "Ga", "Ga", "Ga", "Y", "Y", "Y", "Y", "Ga", "Ga", "Ga", "Ga", "Ga", "Ga", "Ga", "Ga", "Y", "Y", "Y", "Y", "Ga", "Ga", "Ga", "Ga", "Ga", "Ga", "Ga", "Ga"], "cartesian_positions_angstrom": [[5.89, 10.578, -15.823], [1.948, 10.577, -15.552], [-0.004, 5.086, -15.464], [3.918, 5.082, -15.461], [7.786, 8.194, -14.99], [3.941, 8.181, -15.0], [1.966, 2.51, -14.819], [5.885, 2.355, -14.713], [4.477, 10.085, -13.459], [7.355, 10.071, -13.43], [5.884, 4.261, -13.241], [1.954, 4.291, -13.204], [1.943, 7.405, -12.817], [5.835, 7.365, -12.785], [3.85, 1.734, -12.438], [1.952, 10.408, -12.586], [0.078, 1.751, -12.416], [3.93, 4.929, -12.024], [7.827, 4.946, -12.016], [3.75, 9.228, -11.322], [7.822, 9.088, -11.183], [5.886, 1.298, -10.038], [1.966, 1.36, -9.972], [1.934, 7.132, -9.807], [5.921, 7.159, -9.792], [3.952, 10.99, -9.751], [3.933, 5.743, -9.796], [7.814, 10.997, -9.719], [7.84, 5.688, -9.759], [5.876, 2.68, -8.055], [1.968, 2.732, -7.967], [3.936, 4.13, -7.967], [7.833, 4.1, -7.939], [1.962, 8.364, -7.773], [5.894, 8.363, -7.75], [3.934, 9.729, -7.718], [0.006, 9.744, -7.688], [0.001, 0.074, -5.816], [-0.004, 5.486, -5.932], [3.924, 0.06, -5.832], [3.927, 5.484, -5.937], [5.883, 6.89, -5.865], [5.88, 1.445, -5.936], [1.965, 6.888, -5.879], [1.969, 1.442, -5.912], [1.96, 2.772, -3.921], [1.96, 8.317, -3.921], [5.881, 2.772, -3.921], [5.881, 8.317, -3.921], [0.0, 9.703, -3.921], [0.0, 4.158, -3.921], [3.921, 9.703, -3.921], [3.921, 4.158, -3.921], [3.921, 5.545, -1.96], [3.921, 0.0, -1.96], [0.0, 5.545, -1.96], [0.0, 0.0, -1.96], [1.96, 1.386, -1.96], [1.96, 6.931, -1.96], [5.881, 1.386, -1.96], [5.881, 6.931, -1.96], [5.881, 8.317, 0.0], [5.881, 2.772, 0.0], [1.96, 8.317, 0.0], [1.96, 2.772, 0.0], [3.921, 4.158, 0.0], [3.921, 9.703, 0.0], [0.0, 4.158, 0.0], [0.0, 9.703, 0.0], [0.0, 0.0, 1.96], [0.0, 5.545, 1.96], [3.921, 0.0, 1.96], [3.921, 5.545, 1.96], [5.881, 6.931, 1.96], [5.881, 1.386, 1.96], [1.96, 6.931, 1.96], [1.96, 1.386, 1.96], [1.96, 2.772, 3.921], [1.96, 8.317, 3.921], [5.881, 2.772, 3.921], [5.881, 8.317, 3.921], [0.0, 9.703, 3.921], [0.0, 4.158, 3.921], [3.921, 9.703, 3.921], [3.921, 4.158, 3.921], [3.924, 5.574, 5.878], [3.918, -0.026, 5.877], [-0.012, 5.567, 5.888], [-0.004, -0.023, 5.873], [1.96, 1.378, 5.876], [1.956, 6.945, 5.923], [5.878, 1.372, 5.887], [5.88, 6.95, 5.901], [0.017, 9.649, 7.811], [3.889, 9.646, 7.818], [1.96, 2.883, 7.753], [3.945, 4.194, 7.827], [7.812, 4.184, 7.841], [5.872, 2.764, 7.855], [5.876, 8.236, 7.965], [1.95, 8.207, 7.992], [0.1, 0.255, 9.512], [3.797, 0.228, 9.545], [1.957, 1.744, 9.795], [5.868, 1.54, 9.915], [3.904, 5.414, 9.911], [0.016, 5.374, 9.946], [1.954, 6.863, 10.074], [5.887, 6.825, 10.048], [5.881, 9.699, 10.731], [3.13, 9.761, 11.33], [0.763, 9.884, 11.346], [3.927, 3.944, 11.88], [-0.003, 4.019, 11.938], [0.032, 7.163, 12.525], [3.907, 7.161, 12.545], [1.942, 1.69, 12.716], [5.897, 1.857, 12.816], [5.893, 4.746, 13.221], [1.951, 4.665, 13.232], [4.254, 10.316, 13.354], [7.491, 10.154, 13.431], [1.959, 6.616, 14.72], [5.888, 6.629, 14.753], [3.91, 1.039, 14.869], [-0.001, 0.994, 14.882], [1.983, 9.591, 15.427], [0.001, 4.049, 15.483], [3.919, 4.06, 15.467], [5.848, 9.587, 15.621], [5.874, 1.533, 16.128], [1.957, 1.468, 16.147], [0.009, 7.019, 16.076], [3.914, 7.021, 16.06], [3.899, 8.833, 17.664], [0.016, 8.855, 17.662], [5.866, 3.367, 17.669], [1.975, 3.352, 17.65], [5.876, 6.356, 18.267], [1.96, 6.351, 18.263], [-0.01, 0.823, 18.3], [3.93, 0.84, 18.334], [5.857, 9.457, 18.848], [1.979, 9.497, 18.836], [0.002, 3.763, 18.916], [3.917, 3.83, 18.953], [3.901, 5.668, 20.505], [-0.002, 5.593, 20.431], [5.901, 0.148, 20.522], [1.954, 0.16, 20.524]]}, "structure_relaxed_in_r2scan": {"lattice_angstrom": [[7.841, 0.0, 0.0], [0.0, 11.089, 0.0], [1.994, -1.387, 36.517]], "species": ["Y", "Y", "Y", "Y", "Ga", "Ga", "Ga", "Ga", "Ge", "Ga", "Ga", "Ga", "Y", "Y", "Y", "Ge", "Y", "Ge", "Ge", "Si", "Ge", "Si", "Ge", "Ge", "Ge", "Si", "Si", "Si", "Si", "Si", "Si", "Ge", "Ge", "Si", "Si", "Ge", "Ge", "Si", "Si", "Si", "Si", "Ge", "Ge", "Ge", "Ge", "Si", "Si", "Si", "Si", "Ge", "Ge", "Ge", "Ge", "Si", "Si", "Si", "Si", "Ge", "Ge", "Ge", "Ge", "Si", "Si", "Si", "Si", "Ge", "Ge", "Ge", "Ge", "Si", "Si", "Si", "Si", "Ge", "Ge", "Ge", "Ge", "Si", "Si", "Si", "Si", "Ge", "Ge", "Ge", "Ge", "Si", "Si", "Si", "Si", "Ge", "Ge", "Ge", "Ge", "Ge", "Ge", "Si", "Ge", "Ge", "Si", "Si", "Si", "Si", "Si", "Ge", "Ge", "Si", "Si", "Ge", "Ge", "Y", "Ge", "Ge", "Ge", "Si", "Y", "Y", "Y", "Y", "Ga", "Ga", "Si", "Ga", "Ga", "Ga", "Ga", "Ga", "Y", "Y", "Y", "Y", "Ga", "Ga", "Ga", "Ga", "Ga", "Ga", "Ga", "Ga", "Y", "Y", "Y", "Y", "Ga", "Ga", "Ga", "Ga", "Ga", "Ga", "Ga", "Ga"], "cartesian_positions_angstrom": [[5.894, 10.32, -15.749], [1.915, 10.302, -15.569], [-0.03, 4.806, -15.44], [3.897, 4.815, -15.431], [7.778, 8.055, -15.046], [3.907, 8.051, -15.081], [1.94, 2.502, -14.932], [5.855, 2.508, -14.953], [4.322, 9.892, -13.474], [7.434, 9.802, -13.333], [5.862, 3.956, -13.04], [1.909, 3.971, -13.032], [1.926, 7.273, -12.849], [5.789, 7.17, -12.84], [3.841, 1.576, -12.455], [1.941, 10.381, -12.623], [0.036, 1.604, -12.424], [3.878, 4.97, -12.149], [7.807, 5.004, -12.098], [3.601, 9.225, -11.271], [7.66, 8.817, -11.038], [5.882, 1.24, -10.031], [1.924, 1.326, -10.007], [1.884, 7.149, -9.773], [5.988, 7.122, -9.744], [3.916, 10.979, -9.729], [3.919, 5.769, -9.893], [7.798, 10.89, -9.738], [7.848, 5.601, -9.761], [5.87, 2.668, -8.063], [1.969, 2.714, -7.983], [3.936, 4.151, -8.016], [7.835, 4.07, -7.917], [1.948, 8.382, -7.747], [5.892, 8.372, -7.73], [3.922, 9.729, -7.699], [-0.003, 9.755, -7.647], [0.003, 0.098, -5.795], [-0.01, 5.488, -5.929], [3.922, 0.059, -5.817], [3.925, 5.479, -5.947], [5.874, 6.888, -5.863], [5.868, 1.449, -5.935], [1.961, 6.882, -5.881], [1.978, 1.449, -5.91], [1.96, 2.772, -3.921], [1.96, 8.317, -3.921], [5.881, 2.772, -3.921], [5.881, 8.317, -3.921], [0.0, 9.703, -3.921], [0.0, 4.158, -3.921], [3.921, 9.703, -3.921], [3.921, 4.158, -3.921], [3.921, 5.545, -1.96], [3.921, 0.0, -1.96], [0.0, 5.545, -1.96], [0.0, 0.0, -1.96], [1.96, 1.386, -1.96], [1.96, 6.931, -1.96], [5.881, 1.386, -1.96], [5.881, 6.931, -1.96], [5.881, 8.317, 0.0], [5.881, 2.772, 0.0], [1.96, 8.317, 0.0], [1.96, 2.772, 0.0], [3.921, 4.158, 0.0], [3.921, 9.703, 0.0], [0.0, 4.158, 0.0], [0.0, 9.703, 0.0], [0.0, 0.0, 1.96], [0.0, 5.545, 1.96], [3.921, 0.0, 1.96], [3.921, 5.545, 1.96], [5.881, 6.931, 1.96], [5.881, 1.386, 1.96], [1.96, 6.931, 1.96], [1.96, 1.386, 1.96], [1.96, 2.772, 3.921], [1.96, 8.317, 3.921], [5.881, 2.772, 3.921], [5.881, 8.317, 3.921], [0.0, 9.703, 3.921], [0.0, 4.158, 3.921], [3.921, 9.703, 3.921], [3.921, 4.158, 3.921], [3.927, 5.572, 5.873], [3.927, -0.02, 5.874], [-0.005, 5.576, 5.876], [-0.004, -0.019, 5.864], [1.962, 1.382, 5.882], [1.963, 6.948, 5.929], [5.883, 1.378, 5.891], [5.88, 6.944, 5.887], [0.022, 9.647, 7.799], [3.897, 9.65, 7.82], [1.96, 2.893, 7.748], [3.956, 4.194, 7.819], [7.812, 4.203, 7.829], [5.885, 2.773, 7.845], [5.882, 8.224, 7.941], [1.96, 8.213, 8.007], [0.13, 0.244, 9.491], [3.788, 0.265, 9.511], [1.948, 1.762, 9.795], [5.89, 1.55, 9.899], [3.911, 5.414, 9.899], [0.034, 5.391, 9.935], [1.974, 6.876, 10.102], [5.89, 6.852, 10.06], [5.87, 9.772, 10.615], [3.143, 9.889, 11.373], [0.761, 9.821, 11.301], [3.933, 4.025, 11.917], [0.014, 4.079, 11.958], [0.048, 7.196, 12.503], [3.915, 7.249, 12.543], [1.96, 1.777, 12.721], [5.899, 1.976, 12.814], [5.905, 4.88, 13.192], [1.964, 4.782, 13.217], [4.385, 10.404, 13.324], [7.419, 10.215, 13.375], [1.975, 6.684, 14.751], [5.892, 6.62, 14.854], [3.942, 1.066, 14.901], [0.004, 1.004, 14.88], [2.015, 9.73, 15.448], [0.016, 4.19, 15.45], [3.932, 4.19, 15.44], [5.856, 9.716, 15.661], [5.909, 1.748, 16.026], [1.958, 1.7, 16.005], [0.028, 7.222, 15.995], [3.919, 7.202, 16.012], [3.911, 8.878, 17.756], [0.029, 8.901, 17.728], [5.881, 3.362, 17.776], [1.984, 3.36, 17.741], [5.896, 6.561, 18.242], [1.965, 6.556, 18.246], [0.006, 1.028, 18.285], [3.938, 1.024, 18.272], [5.882, 9.793, 18.719], [1.979, 9.845, 18.677], [0.017, 4.196, 18.699], [3.925, 4.188, 18.76], [3.905, 5.776, 20.554], [0.008, 5.714, 20.53], [5.89, 0.258, 20.579], [1.974, 0.213, 20.629]]}}, {"contact_face": "(10-10)", "contact_strains_percent": [5.8, -0.9], "area_angstrom2": 108.7, "formula": "Ga46Ge62Si59Y30", "electron_barrier_eV": 0.71, "hole_barrier_eV": 0.33, "interface_energy_J_per_m2": 0.59, "rough_electron_barriers_at_the_semiconductors_upper_and_lower_faces_from_the_field_in_its_middle_eV": [0.61, 0.8], "depth_of_the_deepest_atom_whose_bonding_differs_from_the_bulks_angstrom": 3.7, "k_mesh": [4, 2, 1], "largest_force_eV_per_angstrom": 0.114, "relaxation_settled": true, "thickest_mixed_layer_angstrom": 1.2, "contact_atoms": 76, "contact_atoms_over_3.6_angstrom_from_the_semiconductors": 47, "structure_from_the_learned_potential": {"lattice_angstrom": [[-7.841, 5.545, 0.0], [-3.921, -11.089, 0.0], [0.995, -1.577, 39.219]], "species": ["Ga", "Ga", "Ga", "Ga", "Ga", "Ga", "Ga", "Ga", "Ge", "Ge", "Ga", "Ga", "Y", "Y", "Y", "Y", "Y", "Y", "Si", "Ge", "Ge", "Si", "Ge", "Si", "Ge", "Si", "Si", "Si", "Ge", "Ge", "Ge", "Si", "Si", "Ge", "Si", "Ge", "Si", "Si", "Ge", "Ge", "Ge", "Si", "Si", "Si", "Si", "Si", "Si", "Ge", "Ge", "Ge", "Ge", "Ge", "Si", "Si", "Si", "Si", "Si", "Ge", "Ge", "Ge", "Ge", "Ge", "Si", "Si", "Si", "Si", "Si", "Ge", "Ge", "Ge", "Ge", "Ge", "Si", "Si", "Si", "Si", "Si", "Ge", "Ge", "Ge", "Ge", "Ge", "Si", "Si", "Si", "Si", "Si", "Ge", "Ge", "Ge", "Ge", "Ge", "Si", "Si", "Si", "Si", "Si", "Ge", "Ge", "Ge", "Ge", "Ge", "Si", "Si", "Si", "Si", "Si", "Ge", "Ge", "Ge", "Ge", "Ge", "Ge", "Si", "Ge", "Ge", "Si", "Si", "Si", "Ge", "Ge", "Si", "Ge", "Si", "Ge", "Si", "Ge", "Si", "Si", "Ge", "Ge", "Ge", "Si", "Si", "Si", "Ge", "Ge", "Y", "Y", "Y", "Y", "Y", "Y", "Ga", "Ga", "Ga", "Ga", "Ga", "Ga", "Ga", "Ga", "Ga", "Ga", "Ga", "Ga", "Y", "Y", "Y", "Y", "Y", "Y", "Ga", "Ga", "Ga", "Ga", "Ga", "Ga", "Ga", "Ga", "Ga", "Ga", "Ga", "Ga", "Y", "Y", "Y", "Y", "Y", "Y", "Ga", "Ga", "Ga", "Ga", "Ga", "Ga", "Ga", "Ga", "Ga", "Ga", "Ga", "Ga", "Y", "Y", "Y", "Y", "Y", "Y"], "cartesian_positions_angstrom": [[-7.72, 2.04, -14.963], [-1.72, 0.254, -14.98], [-7.728, -7.096, -14.951], [-5.702, -1.692, -14.874], [-3.663, -5.229, -14.889], [-9.604, -3.561, -14.785], [-6.509, -8.883, -13.889], [-0.511, -1.44, -13.717], [-2.585, -7.087, -13.576], [-6.56, 0.237, -13.604], [-4.319, -3.217, -13.469], [-8.163, -5.186, -13.482], [-5.788, 2.842, -12.706], [-3.53, -0.45, -12.688], [-1.568, -4.44, -12.576], [-5.292, -6.045, -12.599], [-3.744, -9.704, -12.55], [-7.739, -2.307, -12.387], [-6.377, -8.486, -11.585], [-0.761, -1.898, -11.336], [-7.973, -6.629, -11.386], [-5.103, -2.298, -11.246], [-5.908, 1.347, -10.064], [-7.823, -0.182, -10.057], [-9.806, -3.984, -10.064], [-3.839, -5.522, -10.048], [-7.846, 5.407, -9.859], [-4.141, -0.299, -9.798], [-1.829, -4.12, -9.711], [-2.096, 1.128, -9.738], [-5.676, -4.01, -9.65], [-7.788, -5.236, -9.586], [-5.846, 2.695, -7.994], [-3.923, -6.896, -7.992], [-9.851, -2.788, -7.947], [-7.888, -1.376, -7.935], [-5.898, -8.313, -7.91], [-1.915, -2.769, -7.778], [-7.77, 4.134, -7.812], [-7.85, -6.906, -7.831], [-3.904, -1.421, -7.722], [-5.889, -2.719, -7.679], [-3.906, 0.048, -5.853], [-7.867, -5.555, -5.862], [0.02, 0.013, -5.884], [-3.926, -5.586, -5.935], [-7.835, -0.022, -5.924], [-5.89, -4.206, -5.829], [-5.883, 1.413, -5.929], [-1.955, -4.191, -5.856], [-1.936, 1.421, -5.905], [-9.802, -4.127, -5.92], [-5.881, -8.317, -3.921], [-5.881, -2.772, -3.921], [-9.802, -2.772, -3.921], [-1.96, -2.772, -3.921], [-5.881, 2.772, -3.921], [-3.921, -1.386, -3.921], [-7.841, -6.931, -3.921], [-7.841, 4.158, -3.921], [-3.921, -6.931, -3.921], [-7.841, -1.386, -3.921], [-3.921, -5.545, -1.96], [-3.921, 0.0, -1.96], [-7.841, 0.0, -1.96], [-11.762, -5.545, -1.96], [-7.841, -5.545, -1.96], [-1.96, 1.386, -1.96], [-5.881, -4.158, -1.96], [-9.802, -4.158, -1.96], [-1.96, -4.158, -1.96], [-5.881, 1.386, -1.96], [-1.96, -2.772, 0.0], [-5.881, -8.317, 0.0], [-5.881, 2.772, 0.0], [-9.802, -2.772, 0.0], [-5.881, -2.772, 0.0], [-3.921, -6.931, 0.0], [-3.921, -1.386, 0.0], [-7.841, -1.386, 0.0], [-7.841, 4.158, 0.0], [-7.841, -6.931, 0.0], [-11.762, -5.545, 1.96], [-3.921, -5.545, 1.96], [-7.841, -5.545, 1.96], [-7.841, 0.0, 1.96], [-3.921, 0.0, 1.96], [-1.96, -4.158, 1.96], [-1.96, 1.386, 1.96], [-5.881, 1.386, 1.96], [-9.802, -4.158, 1.96], [-5.881, -4.158, 1.96], [-9.802, -2.772, 3.921], [-1.96, -2.772, 3.921], [-5.881, -2.772, 3.921], [-5.881, 2.772, 3.921], [-5.881, -8.317, 3.921], [-7.841, 4.158, 3.921], [-3.921, -6.931, 3.921], [-7.841, -6.931, 3.921], [-7.841, -1.386, 3.921], [-3.921, -1.386, 3.921], [-7.857, -0.026, 5.9], [-0.037, -0.004, 5.901], [-3.893, -0.0, 5.918], [-7.865, -5.479, 5.814], [-3.9, -5.606, 5.919], [-9.857, -4.147, 5.87], [-1.98, -4.184, 5.876], [-5.841, -4.204, 5.832], [-5.872, 1.359, 5.873], [-1.958, 1.429, 5.952], [-7.896, -1.538, 7.786], [-5.814, 2.822, 7.769], [-7.794, -6.836, 7.733], [-7.875, 4.06, 7.803], [-5.848, -2.804, 7.764], [-9.971, -2.776, 7.835], [-5.814, -8.127, 7.852], [-3.908, -1.408, 7.881], [-3.897, -6.678, 8.079], [-1.971, -2.892, 7.915], [-5.988, 1.448, 9.691], [-7.765, -5.404, 9.673], [-9.924, -4.364, 9.676], [-7.7, -0.242, 9.763], [-5.807, -3.901, 9.882], [-7.807, 4.95, 10.029], [-4.3, -0.413, 10.084], [-1.72, -4.098, 10.048], [-5.764, -8.488, 10.22], [-2.041, 0.278, 11.001], [-3.846, -5.219, 10.838], [-6.091, -1.623, 11.094], [-7.536, 2.756, 11.155], [-7.702, -7.122, 11.29], [-9.626, -2.75, 11.438], [-4.648, 1.523, 12.522], [-2.66, -2.246, 12.517], [-10.348, -5.795, 12.602], [-4.53, -7.657, 12.617], [-8.556, -0.396, 12.614], [-6.658, -4.085, 12.657], [-5.506, -1.256, 13.481], [-3.534, -4.888, 13.431], [-1.489, 0.624, 13.478], [-7.381, 2.53, 13.555], [-7.304, -6.747, 13.684], [-9.376, -3.113, 13.795], [-6.705, 0.487, 14.763], [-0.855, -1.342, 14.761], [-6.709, -8.814, 14.779], [-4.756, -3.214, 14.788], [-2.789, -6.826, 14.851], [-8.638, -5.104, 14.923], [-3.629, -9.606, 16.007], [-5.551, 3.297, 16.001], [-3.615, -0.39, 15.931], [-1.666, -4.045, 15.935], [-7.519, -2.21, 16.034], [-5.545, -5.92, 16.038], [-8.294, -4.919, 17.273], [-6.368, -8.642, 17.174], [-0.485, -1.234, 17.154], [-6.354, 0.614, 17.161], [-4.394, -3.07, 17.178], [-2.44, -6.743, 17.228], [-9.606, -3.216, 18.386], [-7.63, -6.942, 18.366], [-1.766, 0.45, 18.334], [-7.648, 2.313, 18.312], [-5.675, -1.379, 18.347], [-3.717, -5.052, 18.38], [-4.545, -7.797, 19.558], [-10.419, -5.948, 19.547], [-4.539, 1.434, 19.549], [-2.589, -2.252, 19.556], [-8.458, -0.404, 19.55], [-6.493, -4.11, 19.59], [-9.469, -3.205, 20.799], [-7.551, -6.898, 20.758], [-1.666, 0.501, 20.731], [-7.554, 2.344, 20.709], [-5.592, -1.361, 20.746], [-3.627, -5.032, 20.771], [-2.451, -6.78, 21.932], [-8.319, -4.983, 22.006], [-6.378, -8.652, 21.9], [-0.485, -1.253, 21.87], [-6.411, 0.587, 21.882], [-4.438, -3.104, 21.952], [-5.518, -5.955, 23.164], [-3.539, -9.586, 23.116], [-5.545, 3.307, 23.122], [-3.639, -0.365, 23.111], [-1.629, -4.038, 23.136], [-7.508, -2.262, 23.183]]}, "structure_relaxed_in_r2scan": {"lattice_angstrom": [[-7.841, 5.545, 0.0], [-3.921, -11.089, 0.0], [1.035, -1.602, 39.272]], "species": ["Ga", "Ga", "Ga", "Ga", "Ga", "Ga", "Ga", "Ga", "Ge", "Ge", "Ga", "Ga", "Y", "Y", "Y", "Y", "Y", "Y", "Si", "Ge", "Ge", "Si", "Ge", "Si", "Ge", "Si", "Si", "Si", "Ge", "Ge", "Ge", "Si", "Si", "Ge", "Si", "Ge", "Si", "Si", "Ge", "Ge", "Ge", "Si", "Si", "Si", "Si", "Si", "Si", "Ge", "Ge", "Ge", "Ge", "Ge", "Si", "Si", "Si", "Si", "Si", "Ge", "Ge", "Ge", "Ge", "Ge", "Si", "Si", "Si", "Si", "Si", "Ge", "Ge", "Ge", "Ge", "Ge", "Si", "Si", "Si", "Si", "Si", "Ge", "Ge", "Ge", "Ge", "Ge", "Si", "Si", "Si", "Si", "Si", "Ge", "Ge", "Ge", "Ge", "Ge", "Si", "Si", "Si", "Si", "Si", "Ge", "Ge", "Ge", "Ge", "Ge", "Si", "Si", "Si", "Si", "Si", "Ge", "Ge", "Ge", "Ge", "Ge", "Ge", "Si", "Ge", "Ge", "Si", "Si", "Si", "Ge", "Ge", "Si", "Ge", "Si", "Ge", "Si", "Ge", "Si", "Si", "Ge", "Ge", "Ge", "Si", "Si", "Si", "Ge", "Ge", "Y", "Y", "Y", "Y", "Y", "Y", "Ga", "Ga", "Ga", "Ga", "Ga", "Ga", "Ga", "Ga", "Ga", "Ga", "Ga", "Ga", "Y", "Y", "Y", "Y", "Y", "Y", "Ga", "Ga", "Ga", "Ga", "Ga", "Ga", "Ga", "Ga", "Ga", "Ga", "Ga", "Ga", "Y", "Y", "Y", "Y", "Y", "Y", "Ga", "Ga", "Ga", "Ga", "Ga", "Ga", "Ga", "Ga", "Ga", "Ga", "Ga", "Ga", "Y", "Y", "Y", "Y", "Y", "Y"], "cartesian_positions_angstrom": [[-7.612, 2.107, -14.96], [-1.538, 0.344, -14.94], [-7.497, -6.988, -14.945], [-5.542, -1.55, -14.92], [-3.542, -5.151, -14.872], [-9.451, -3.431, -14.831], [-6.66, -8.959, -13.872], [-0.733, -1.559, -13.672], [-2.669, -7.114, -13.576], [-6.653, 0.216, -13.62], [-4.582, -3.276, -13.459], [-8.474, -5.29, -13.494], [-5.782, 2.797, -12.656], [-3.577, -0.449, -12.664], [-1.616, -4.464, -12.542], [-5.309, -6.043, -12.576], [-3.735, -9.743, -12.531], [-7.811, -2.319, -12.374], [-6.465, -8.482, -11.583], [-0.561, -1.979, -11.279], [-7.975, -6.574, -11.398], [-5.171, -2.287, -11.222], [-5.907, 1.304, -10.063], [-7.831, -0.202, -10.077], [-9.823, -3.981, -10.042], [-3.813, -5.499, -10.046], [-7.864, 5.428, -9.819], [-4.139, -0.32, -9.757], [-1.807, -4.088, -9.699], [-2.114, 1.135, -9.742], [-5.676, -4.017, -9.639], [-7.803, -5.227, -9.56], [-5.834, 2.673, -7.998], [-3.899, -6.899, -7.999], [-9.833, -2.788, -7.929], [-7.88, -1.371, -7.931], [-5.903, -8.302, -7.911], [-1.902, -2.764, -7.755], [-7.759, 4.13, -7.796], [-7.858, -6.908, -7.823], [-3.9, -1.444, -7.698], [-5.896, -2.725, -7.67], [-3.902, 0.052, -5.852], [-7.858, -5.553, -5.855], [0.03, 0.013, -5.876], [-3.924, -5.592, -5.939], [-7.839, -0.026, -5.918], [-5.885, -4.206, -5.822], [-5.887, 1.408, -5.924], [-1.956, -4.195, -5.851], [-1.929, 1.422, -5.906], [-9.798, -4.128, -5.91], [-5.881, -8.317, -3.921], [-5.881, -2.772, -3.921], [-9.802, -2.772, -3.921], [-1.96, -2.772, -3.921], [-5.881, 2.772, -3.921], [-3.921, -1.386, -3.921], [-7.841, -6.931, -3.921], [-7.841, 4.158, -3.921], [-3.921, -6.931, -3.921], [-7.841, -1.386, -3.921], [-3.921, -5.545, -1.96], [-3.921, 0.0, -1.96], [-7.841, 0.0, -1.96], [-11.762, -5.545, -1.96], [-7.841, -5.545, -1.96], [-1.96, 1.386, -1.96], [-5.881, -4.158, -1.96], [-9.802, -4.158, -1.96], [-1.96, -4.158, -1.96], [-5.881, 1.386, -1.96], [-1.96, -2.772, 0.0], [-5.881, -8.317, 0.0], [-5.881, 2.772, 0.0], [-9.802, -2.772, 0.0], [-5.881, -2.772, 0.0], [-3.921, -6.931, 0.0], [-3.921, -1.386, 0.0], [-7.841, -1.386, 0.0], [-7.841, 4.158, 0.0], [-7.841, -6.931, 0.0], [-11.762, -5.545, 1.96], [-3.921, -5.545, 1.96], [-7.841, -5.545, 1.96], [-7.841, 0.0, 1.96], [-3.921, 0.0, 1.96], [-1.96, -4.158, 1.96], [-1.96, 1.386, 1.96], [-5.881, 1.386, 1.96], [-9.802, -4.158, 1.96], [-5.881, -4.158, 1.96], [-9.802, -2.772, 3.921], [-1.96, -2.772, 3.921], [-5.881, -2.772, 3.921], [-5.881, 2.772, 3.921], [-5.881, -8.317, 3.921], [-7.841, 4.158, 3.921], [-3.921, -6.931, 3.921], [-7.841, -6.931, 3.921], [-7.841, -1.386, 3.921], [-3.921, -1.386, 3.921], [-7.852, -0.024, 5.904], [-0.034, -0.003, 5.888], [-3.89, 0.002, 5.909], [-7.863, -5.481, 5.813], [-3.898, -5.611, 5.908], [-9.852, -4.154, 5.862], [-1.983, -4.191, 5.87], [-5.836, -4.21, 5.824], [-5.867, 1.361, 5.875], [-1.96, 1.423, 5.939], [-7.887, -1.538, 7.794], [-5.811, 2.824, 7.773], [-7.792, -6.834, 7.736], [-7.871, 4.062, 7.793], [-5.841, -2.806, 7.754], [-9.964, -2.778, 7.816], [-5.808, -8.129, 7.819], [-3.904, -1.396, 7.874], [-3.886, -6.677, 8.065], [-1.974, -2.89, 7.9], [-5.989, 1.455, 9.708], [-7.769, -5.408, 9.679], [-9.909, -4.334, 9.702], [-7.7, -0.236, 9.767], [-5.8, -3.878, 9.882], [-7.805, 4.938, 10.02], [-4.309, -0.42, 10.081], [-1.756, -4.08, 10.051], [-5.717, -8.483, 10.185], [-2.018, 0.304, 11.027], [-3.845, -5.187, 10.887], [-6.088, -1.632, 11.099], [-7.532, 2.758, 11.167], [-7.697, -7.146, 11.266], [-9.636, -2.64, 11.382], [-4.626, 1.538, 12.524], [-2.648, -2.228, 12.525], [-10.349, -5.762, 12.582], [-4.546, -7.626, 12.62], [-8.534, -0.325, 12.59], [-6.626, -4.088, 12.633], [-5.538, -1.255, 13.486], [-3.546, -4.856, 13.468], [-1.512, 0.647, 13.494], [-7.377, 2.562, 13.561], [-7.333, -6.744, 13.67], [-9.437, -3.085, 13.744], [-6.645, 0.537, 14.773], [-0.822, -1.301, 14.777], [-6.698, -8.778, 14.802], [-4.713, -3.153, 14.81], [-2.71, -6.766, 14.848], [-8.601, -5.033, 14.895], [-3.627, -9.568, 16.029], [-5.553, 3.337, 16.002], [-3.613, -0.356, 15.962], [-1.664, -4.012, 15.969], [-7.526, -2.177, 16.026], [-5.532, -5.885, 16.035], [-8.37, -4.911, 17.267], [-6.406, -8.614, 17.196], [-0.536, -1.214, 17.177], [-6.426, 0.63, 17.183], [-4.468, -3.045, 17.208], [-2.51, -6.74, 17.24], [-9.595, -3.168, 18.425], [-7.626, -6.898, 18.399], [-1.75, 0.504, 18.377], [-7.642, 2.361, 18.364], [-5.688, -1.332, 18.39], [-3.717, -5.006, 18.414], [-4.572, -7.746, 19.583], [-10.448, -5.907, 19.581], [-4.564, 1.477, 19.58], [-2.614, -2.198, 19.581], [-8.496, -0.354, 19.572], [-6.522, -4.066, 19.601], [-9.356, -3.095, 20.839], [-7.415, -6.798, 20.798], [-1.526, 0.598, 20.777], [-7.424, 2.448, 20.767], [-5.468, -1.251, 20.786], [-3.487, -4.934, 20.81], [-2.666, -6.853, 21.998], [-8.567, -5.064, 22.014], [-6.587, -8.733, 21.948], [-0.703, -1.328, 21.947], [-6.624, 0.508, 21.931], [-4.649, -3.182, 21.971], [-5.527, -5.914, 23.224], [-3.536, -9.593, 23.191], [-5.515, 3.283, 23.214], [-3.635, -0.378, 23.151], [-1.625, -4.035, 23.21], [-7.498, -2.261, 23.246]]}}, {"contact_face": "(11-21)", "contact_strains_percent": [3.6, -6.1], "area_angstrom2": 65.2, "formula": "Ga22Ge39Si37Y15", "electron_barrier_eV": 0.53, "hole_barrier_eV": 0.51, "interface_energy_J_per_m2": 0.45, "rough_electron_barriers_at_the_semiconductors_upper_and_lower_faces_from_the_field_in_its_middle_eV": [0.66, 0.39], "k_mesh": [4, 4, 1], "largest_force_eV_per_angstrom": 0.077, "relaxation_settled": true, "thickest_mixed_layer_angstrom": 2.9, "contact_atoms": 37, "contact_atoms_over_3.6_angstrom_from_the_semiconductors": 14, "structure_from_the_learned_potential": {"lattice_angstrom": [[3.921, 5.545, 0.0], [-7.841, 5.545, 0.0], [4.394, -1.53, 36.686]], "species": ["Ga", "Ga", "Ga", "Ga", "Y", "Y", "Si", "Ge", "Ga", "Ga", "Y", "Y", "Ge", "Ge", "Ga", "Si", "Y", "Si", "Si", "Ge", "Si", "Ge", "Ge", "Si", "Ge", "Si", "Ge", "Ge", "Si", "Si", "Si", "Si", "Ge", "Ge", "Ge", "Si", "Si", "Si", "Ge", "Ge", "Ge", "Si", "Si", "Si", "Ge", "Ge", "Ge", "Si", "Si", "Si", "Ge", "Ge", "Ge", "Si", "Si", "Si", "Ge", "Ge", "Ge", "Si", "Si", "Si", "Ge", "Ge", "Ge", "Si", "Si", "Si", "Ge", "Ge", "Ge", "Ge", "Si", "Ge", "Si", "Si", "Ge", "Si", "Ge", "Si", "Ge", "Si", "Ge", "Ge", "Ga", "Ge", "Ge", "Y", "Y", "Ga", "Si", "Si", "Ga", "Y", "Y", "Ga", "Ga", "Ga", "Ga", "Y", "Y", "Ga", "Ga", "Ga", "Ga", "Y", "Y", "Ga", "Ga", "Ga", "Ga", "Y", "Y"], "cartesian_positions_angstrom": [[-3.103, 5.688, -15.648], [2.775, 5.708, -15.546], [-4.821, 4.062, -15.569], [1.124, 3.988, -15.539], [-1.651, 3.204, -14.695], [-3.584, 8.719, -14.612], [1.566, 2.316, -13.871], [-0.41, 8.029, -13.83], [-2.001, 6.242, -13.549], [0.036, 0.481, -13.348], [0.954, 5.407, -12.936], [-4.831, 5.55, -12.914], [-1.31, 2.192, -11.958], [-5.514, 8.67, -11.701], [-1.752, 4.632, -11.678], [-3.199, 9.557, -11.654], [-0.176, 8.368, -11.026], [-0.212, 5.534, -9.927], [-3.913, 5.489, -9.897], [2.056, 6.686, -9.805], [-3.735, 10.974, -9.837], [-5.814, 6.98, -9.852], [-2.19, 7.075, -9.708], [-1.951, 2.707, -7.918], [-0.014, 4.15, -7.938], [-5.841, 8.362, -7.889], [-3.917, 4.12, -7.874], [-3.871, 9.734, -7.783], [-1.976, 8.313, -7.726], [-3.916, 5.533, -5.906], [-7.842, 5.582, -5.86], [-0.0, 5.503, -5.919], [-1.945, 6.892, -5.831], [-5.869, 6.958, -5.913], [1.943, 6.929, -5.894], [-1.96, 8.317, -3.921], [-5.881, 8.317, -3.921], [-1.96, 2.772, -3.921], [-3.921, 4.158, -3.921], [-3.921, 9.703, -3.921], [0.0, 4.158, -3.921], [-3.921, 5.545, -1.96], [0.0, 0.0, -1.96], [0.0, 5.545, -1.96], [-1.96, 6.931, -1.96], [-5.881, 6.931, -1.96], [1.96, 6.931, -1.96], [-1.96, 8.317, 0.0], [-5.881, 8.317, 0.0], [-1.96, 2.772, 0.0], [-3.921, 4.158, 0.0], [-3.921, 9.703, 0.0], [0.0, 4.158, 0.0], [-3.921, 5.545, 1.96], [-7.841, 5.545, 1.96], [0.0, 5.545, 1.96], [-1.96, 6.931, 1.96], [-5.881, 6.931, 1.96], [1.96, 6.931, 1.96], [-1.96, 8.317, 3.921], [1.96, 2.772, 3.921], [-1.96, 2.772, 3.921], [-3.921, 4.158, 3.921], [-3.921, 9.703, 3.921], [0.0, 4.158, 3.921], [-3.934, 5.52, 5.908], [-7.864, 5.559, 5.851], [0.024, 5.553, 5.902], [-1.953, 6.885, 5.847], [-5.903, 6.929, 5.892], [1.968, 6.981, 5.922], [-3.92, 9.614, 7.703], [1.908, 2.797, 7.847], [-3.95, 4.124, 7.886], [-1.981, 8.246, 7.795], [-1.906, 2.803, 7.943], [0.006, 4.274, 7.942], [-3.793, 10.805, 9.716], [-6.002, 6.943, 9.781], [-4.002, 5.552, 9.85], [-1.725, 1.336, 9.873], [0.009, 5.784, 9.923], [-2.113, 7.075, 9.898], [-2.994, 9.112, 11.383], [0.052, 2.245, 11.545], [-4.4, 3.956, 11.608], [0.115, 4.639, 12.019], [-4.809, 7.054, 12.694], [1.034, 7.238, 12.817], [2.541, 4.491, 13.135], [-1.867, 6.553, 13.487], [-0.016, 0.888, 13.562], [-3.356, 4.722, 13.706], [-2.226, 9.381, 14.442], [-0.27, 3.805, 14.692], [-5.087, 8.752, 15.266], [-6.471, 6.827, 15.476], [-0.662, 6.818, 15.511], [-3.099, 3.109, 15.457], [-3.43, 6.101, 16.394], [2.463, 6.077, 16.36], [-1.876, 3.565, 17.432], [-3.848, 9.08, 17.331], [-0.305, 5.304, 17.325], [-6.17, 5.252, 17.265], [1.261, 2.757, 18.255], [-0.698, 8.298, 18.311], [-5.032, 5.744, 19.323], [0.838, 5.789, 19.346], [-3.461, 7.488, 19.097], [-1.466, 1.914, 19.082], [-1.916, 4.992, 20.149], [-3.863, 10.545, 20.171]]}, "structure_relaxed_in_r2scan": {"lattice_angstrom": [[3.921, 5.545, 0.0], [-7.841, 5.545, 0.0], [4.451, -1.551, 36.59]], "species": ["Ga", "Ga", "Ga", "Ga", "Y", "Y", "Si", "Ge", "Ga", "Ga", "Y", "Y", "Ge", "Ge", "Ga", "Si", "Y", "Si", "Si", "Ge", "Si", "Ge", "Ge", "Si", "Ge", "Si", "Ge", "Ge", "Si", "Si", "Si", "Si", "Ge", "Ge", "Ge", "Si", "Si", "Si", "Ge", "Ge", "Ge", "Si", "Si", "Si", "Ge", "Ge", "Ge", "Si", "Si", "Si", "Ge", "Ge", "Ge", "Si", "Si", "Si", "Ge", "Ge", "Ge", "Si", "Si", "Si", "Ge", "Ge", "Ge", "Si", "Si", "Si", "Ge", "Ge", "Ge", "Ge", "Si", "Ge", "Si", "Si", "Ge", "Si", "Ge", "Si", "Ge", "Si", "Ge", "Ge", "Ga", "Ge", "Ge", "Y", "Y", "Ga", "Si", "Si", "Ga", "Y", "Y", "Ga", "Ga", "Ga", "Ga", "Y", "Y", "Ga", "Ga", "Ga", "Ga", "Y", "Y", "Ga", "Ga", "Ga", "Ga", "Y", "Y"], "cartesian_positions_angstrom": [[-3.14, 5.709, -15.568], [2.75, 5.743, -15.496], [-4.757, 4.001, -15.461], [1.231, 3.924, -15.498], [-1.579, 3.217, -14.646], [-3.571, 8.704, -14.543], [1.611, 2.301, -13.779], [-0.337, 8.017, -13.66], [-1.822, 6.12, -13.585], [0.126, 0.417, -13.378], [1.097, 5.404, -12.865], [-4.776, 5.507, -12.789], [-1.134, 2.165, -11.943], [-5.416, 8.655, -11.609], [-1.64, 4.582, -11.678], [-2.998, 9.287, -11.464], [-0.015, 8.405, -10.842], [-0.262, 5.544, -9.905], [-3.975, 5.55, -9.841], [2.09, 6.599, -9.83], [-3.697, 10.907, -9.832], [-5.864, 6.996, -9.767], [-2.254, 7.147, -9.746], [-1.948, 2.683, -7.93], [-0.041, 4.172, -7.916], [-5.868, 8.391, -7.843], [-3.907, 4.14, -7.852], [-3.879, 9.745, -7.759], [-1.979, 8.332, -7.723], [-3.913, 5.546, -5.886], [-7.848, 5.586, -5.845], [-0.013, 5.512, -5.901], [-1.943, 6.906, -5.835], [-5.88, 6.96, -5.9], [1.934, 6.928, -5.895], [-1.96, 8.317, -3.921], [-5.881, 8.317, -3.921], [-1.96, 2.772, -3.921], [-3.921, 4.158, -3.921], [-3.921, 9.703, -3.921], [0.0, 4.158, -3.921], [-3.921, 5.545, -1.96], [0.0, 0.0, -1.96], [0.0, 5.545, -1.96], [-1.96, 6.931, -1.96], [-5.881, 6.931, -1.96], [1.96, 6.931, -1.96], [-1.96, 8.317, 0.0], [-5.881, 8.317, 0.0], [-1.96, 2.772, 0.0], [-3.921, 4.158, 0.0], [-3.921, 9.703, 0.0], [0.0, 4.158, 0.0], [-3.921, 5.545, 1.96], [-7.841, 5.545, 1.96], [0.0, 5.545, 1.96], [-1.96, 6.931, 1.96], [-5.881, 6.931, 1.96], [1.96, 6.931, 1.96], [-1.96, 8.317, 3.921], [1.96, 2.772, 3.921], [-1.96, 2.772, 3.921], [-3.921, 4.158, 3.921], [-3.921, 9.703, 3.921], [0.0, 4.158, 3.921], [-3.933, 5.522, 5.9], [-7.856, 5.549, 5.844], [0.025, 5.57, 5.882], [-1.954, 6.89, 5.85], [-5.903, 6.928, 5.883], [1.977, 6.982, 5.913], [-3.912, 9.598, 7.683], [1.914, 2.793, 7.83], [-3.949, 4.12, 7.874], [-1.973, 8.226, 7.815], [-1.894, 2.818, 7.917], [0.018, 4.283, 7.905], [-3.802, 10.814, 9.675], [-6.006, 6.933, 9.761], [-4.023, 5.549, 9.822], [-1.719, 1.354, 9.835], [0.046, 5.756, 9.905], [-2.114, 7.052, 9.931], [-3.044, 9.121, 11.344], [0.028, 2.207, 11.514], [-4.458, 3.99, 11.589], [0.343, 4.552, 11.944], [-4.852, 7.073, 12.663], [0.906, 7.216, 12.75], [2.632, 4.494, 13.135], [-1.986, 6.647, 13.526], [-0.141, 0.983, 13.59], [-3.304, 4.697, 13.623], [-2.228, 9.393, 14.42], [-0.29, 3.827, 14.619], [-5.201, 8.821, 15.312], [-6.382, 6.759, 15.347], [-0.593, 6.782, 15.436], [-3.228, 3.198, 15.472], [-3.416, 6.116, 16.348], [2.46, 6.11, 16.367], [-1.779, 3.49, 17.335], [-3.72, 9.011, 17.232], [-0.412, 5.38, 17.347], [-6.319, 5.387, 17.316], [1.281, 2.779, 18.215], [-0.663, 8.293, 18.288], [-4.89, 5.67, 19.206], [0.954, 5.718, 19.252], [-3.507, 7.56, 19.133], [-1.471, 1.956, 19.122], [-1.844, 4.97, 20.159], [-3.791, 10.539, 20.153]]}}, {"contact_face": "(10-10)", "contact_strains_percent": [5.2, -0.3], "area_angstrom2": 108.7, "formula": "Ga48Ge65Si64Y31", "electron_barrier_eV": 0.6, "hole_barrier_eV": 0.44, "interface_energy_J_per_m2": 0.58, "k_mesh": [4, 2, 1], "largest_force_eV_per_angstrom": 0.087, "relaxation_settled": true, "thickest_mixed_layer_angstrom": 0.9, "contact_atoms": 79, "contact_atoms_over_3.6_angstrom_from_the_semiconductors": 55, "structure_from_the_learned_potential": {"lattice_angstrom": [[-7.841, 5.545, 0.0], [-3.921, -11.089, 0.0], [4.673, 2.558, 41.11]], "species": ["Ga", "Ga", "Ga", "Ga", "Ga", "Ga", "Ga", "Ga", "Ga", "Ga", "Ga", "Ga", "Y", "Y", "Y", "Y", "Y", "Y", "Ge", "Si", "Ge", "Ge", "Y", "Si", "Ge", "Si", "Ge", "Ge", "Si", "Ge", "Si", "Si", "Ge", "Si", "Si", "Ge", "Ge", "Ge", "Ge", "Si", "Si", "Ge", "Si", "Si", "Si", "Si", "Si", "Si", "Ge", "Ge", "Ge", "Ge", "Ge", "Si", "Si", "Si", "Si", "Si", "Ge", "Ge", "Ge", "Ge", "Ge", "Si", "Si", "Si", "Si", "Si", "Ge", "Ge", "Ge", "Ge", "Ge", "Si", "Si", "Si", "Si", "Si", "Ge", "Ge", "Ge", "Ge", "Ge", "Si", "Si", "Si", "Si", "Si", "Ge", "Ge", "Ge", "Ge", "Ge", "Si", "Si", "Si", "Si", "Si", "Ge", "Ge", "Ge", "Ge", "Ge", "Si", "Si", "Si", "Si", "Si", "Ge", "Ge", "Ge", "Ge", "Ge", "Si", "Ge", "Ge", "Ge", "Ge", "Si", "Si", "Si", "Si", "Ge", "Ge", "Ge", "Si", "Si", "Ge", "Si", "Si", "Ge", "Si", "Ge", "Si", "Si", "Ge", "Si", "Ge", "Ge", "Ge", "Si", "Ge", "Si", "Si", "Si", "Si", "Ge", "Ge", "Y", "Y", "Y", "Y", "Y", "Y", "Ga", "Ga", "Ga", "Ga", "Ga", "Ga", "Ga", "Ga", "Ga", "Ga", "Ga", "Ga", "Y", "Y", "Y", "Y", "Y", "Y", "Ga", "Ga", "Ga", "Ga", "Ga", "Ga", "Ga", "Ga", "Ga", "Ga", "Ga", "Ga", "Y", "Y", "Y", "Y", "Y", "Y", "Ga", "Ga", "Ga", "Ga", "Ga", "Ga", "Ga", "Ga", "Ga", "Ga", "Ga", "Ga", "Y", "Y", "Y", "Y", "Y", "Y"], "cartesian_positions_angstrom": [[-2.373, -2.117, -14.894], [-4.297, -7.622, -14.885], [-10.08, -5.866, -14.884], [-8.106, -0.452, -14.816], [-4.366, 1.587, -14.829], [-6.271, -3.902, -14.797], [-0.446, -0.95, -13.822], [-6.336, -8.402, -13.703], [-2.441, -6.538, -13.678], [-6.396, 0.828, -13.556], [-8.29, -4.875, -13.51], [-4.301, -2.883, -13.471], [-1.363, -3.915, -12.673], [-3.118, -0.02, -12.648], [-3.456, -9.456, -12.578], [-5.295, -5.672, -12.556], [-7.589, -2.301, -12.39], [-5.383, 3.52, -12.426], [-0.55, -1.498, -11.444], [-6.363, -8.059, -11.357], [-2.587, -7.014, -11.216], [-6.269, -0.047, -11.145], [-4.165, -2.506, -10.567], [-7.806, -6.098, -10.085], [-9.501, -4.163, -10.085], [-8.436, -0.413, -10.083], [-6.212, -4.304, -10.012], [-5.379, 1.919, -9.965], [-11.559, -5.48, -9.844], [-1.921, -4.028, -9.761], [-3.882, -5.496, -9.757], [-3.735, 0.199, -9.731], [-5.648, -9.62, -9.672], [-5.946, -2.841, -7.98], [-9.826, -2.892, -7.941], [-7.923, -1.445, -7.922], [-7.766, 4.246, -7.83], [-7.831, -6.975, -7.825], [-3.932, -1.345, -7.826], [-1.899, -2.683, -7.813], [-5.892, 2.762, -7.807], [-3.89, -6.927, -7.805], [-5.842, -8.275, -7.733], [-3.946, 0.01, -5.862], [-7.829, -5.541, -5.908], [0.027, 0.018, -5.851], [-3.898, -5.522, -5.879], [-7.864, -0.041, -5.937], [-5.871, -4.145, -5.92], [-5.92, 1.364, -5.875], [-1.94, -4.14, -5.885], [-1.946, 1.362, -5.848], [-9.786, -4.147, -5.892], [-5.881, -8.317, -3.921], [-5.881, -2.772, -3.921], [-9.802, -2.772, -3.921], [-1.96, -2.772, -3.921], [-5.881, 2.772, -3.921], [-3.921, -1.386, -3.921], [-7.841, -6.931, -3.921], [-7.841, 4.158, -3.921], [-3.921, -6.931, -3.921], [-7.841, -1.386, -3.921], [-3.921, -5.545, -1.96], [-3.921, 0.0, -1.96], [-7.841, 0.0, -1.96], [-11.762, -5.545, -1.96], [-7.841, -5.545, -1.96], [-1.96, 1.386, -1.96], [-5.881, -4.158, -1.96], [-9.802, -4.158, -1.96], [-1.96, -4.158, -1.96], [-5.881, 1.386, -1.96], [-1.96, -2.772, 0.0], [-5.881, -8.317, 0.0], [-5.881, 2.772, 0.0], [-9.802, -2.772, 0.0], [-5.881, -2.772, 0.0], [-3.921, -6.931, 0.0], [-3.921, -1.386, 0.0], [-7.841, -1.386, 0.0], [-7.841, 4.158, 0.0], [-7.841, -6.931, 0.0], [-11.762, -5.545, 1.96], [-3.921, -5.545, 1.96], [-7.841, -5.545, 1.96], [-7.841, 0.0, 1.96], [-3.921, 0.0, 1.96], [-1.96, -4.158, 1.96], [-1.96, 1.386, 1.96], [-5.881, 1.386, 1.96], [-9.802, -4.158, 1.96], [-5.881, -4.158, 1.96], [-9.802, -2.772, 3.921], [-1.96, -2.772, 3.921], [-5.881, -2.772, 3.921], [-5.881, 2.772, 3.921], [-5.881, -8.317, 3.921], [-7.841, 4.158, 3.921], [-3.921, -6.931, 3.921], [-7.841, -6.931, 3.921], [-7.841, -1.386, 3.921], [-3.921, -1.386, 3.921], [-7.849, -0.019, 5.89], [-0.018, 0.011, 5.867], [-3.927, -0.009, 5.913], [-7.825, -5.526, 5.869], [-3.92, -5.554, 5.899], [-9.803, -4.162, 5.879], [-1.968, -4.164, 5.888], [-5.858, -4.141, 5.909], [-5.893, 1.374, 5.861], [-1.97, 1.388, 5.892], [-5.909, 2.836, 7.752], [-7.809, -6.962, 7.78], [-7.896, 4.179, 7.822], [-7.833, -1.427, 7.846], [-3.932, -6.958, 7.858], [-1.994, -2.771, 7.852], [-9.818, -2.808, 7.861], [-5.866, -8.355, 7.884], [-5.851, -2.78, 7.915], [-3.922, -1.35, 7.936], [-5.861, 1.48, 9.679], [-1.99, -4.26, 9.732], [-7.82, -5.582, 9.721], [-7.785, 0.035, 9.741], [-9.849, -4.311, 9.743], [-0.135, -0.044, 9.827], [-3.9, 0.165, 9.848], [-5.861, -4.201, 9.872], [-3.912, -5.67, 9.896], [-5.866, -9.524, 9.991], [-5.862, 2.916, 11.611], [-7.934, 4.005, 11.658], [-7.948, -1.329, 11.678], [-9.628, -3.036, 11.723], [-7.757, -6.756, 11.784], [-1.939, -3.266, 11.959], [-3.71, -6.946, 11.984], [-6.198, -3.185, 12.082], [-3.903, -0.214, 12.206], [-5.848, -8.312, 12.338], [-4.042, -2.476, 12.977], [-7.996, -4.429, 13.057], [-9.545, -0.036, 13.14], [-5.8, 1.195, 13.244], [-11.529, -5.533, 13.369], [-4.742, -5.037, 14.413], [-6.73, -1.237, 14.475], [-2.559, 0.688, 14.52], [-10.592, -3.167, 14.54], [-8.732, -6.912, 14.554], [-8.416, 2.478, 14.544], [-5.678, -7.714, 15.356], [-3.652, -2.369, 15.425], [-7.639, -4.156, 15.46], [-9.552, -0.378, 15.53], [-5.553, 1.448, 15.671], [-7.566, 5.028, 15.729], [-5.704, -3.074, 16.668], [-3.809, -6.709, 16.711], [-1.877, -1.206, 16.752], [-7.668, 0.67, 16.789], [-3.633, 2.523, 16.801], [-9.599, -4.901, 16.806], [-6.601, 3.311, 18.0], [-8.6, -2.212, 17.896], [-4.674, -0.395, 17.905], [-4.686, -9.574, 17.901], [-6.643, -5.9, 17.913], [-2.734, -4.056, 17.898], [-9.47, -5.134, 19.194], [-7.514, 0.37, 19.175], [-3.6, 2.249, 19.193], [-3.606, -6.959, 19.126], [-5.573, -3.294, 19.106], [-1.669, -1.462, 19.154], [-7.693, 5.333, 20.274], [-9.645, -0.209, 20.292], [-5.698, 1.582, 20.327], [-5.7, -7.618, 20.31], [-7.661, -3.915, 20.297], [-3.774, -2.075, 20.296], [-8.54, 2.398, 21.494], [-10.512, -3.139, 21.486], [-6.603, -1.322, 21.514], [-2.661, 0.527, 21.506], [-8.548, -6.876, 21.526], [-4.641, -5.003, 21.486], [-7.494, 5.026, 22.678], [-9.471, -0.509, 22.698], [-5.495, 1.274, 22.727], [-5.508, -7.96, 22.716], [-7.469, -4.247, 22.694], [-3.555, -2.385, 22.696], [-1.73, -1.184, 23.873], [-3.729, -6.704, 23.867], [-7.628, 0.686, 23.827], [-3.691, 2.477, 23.891], [-9.583, -4.868, 23.814], [-5.656, -3.046, 23.835], [-2.608, -4.063, 25.069], [-4.527, -9.657, 25.094], [-8.523, -2.216, 25.031], [-4.587, -0.456, 25.11], [-6.561, 3.33, 25.059], [-6.569, -5.988, 25.082]]}, "structure_relaxed_in_r2scan": {"lattice_angstrom": [[-7.841, 5.545, 0.0], [-3.921, -11.089, 0.0], [4.601, 2.639, 41.105]], "species": ["Ga", "Ga", "Ga", "Ga", "Ga", "Ga", "Ga", "Ga", "Ga", "Ga", "Ga", "Ga", "Y", "Y", "Y", "Y", "Y", "Y", "Ge", "Si", "Ge", "Ge", "Y", "Si", "Ge", "Si", "Ge", "Ge", "Si", "Ge", "Si", "Si", "Ge", "Si", "Si", "Ge", "Ge", "Ge", "Ge", "Si", "Si", "Ge", "Si", "Si", "Si", "Si", "Si", "Si", "Ge", "Ge", "Ge", "Ge", "Ge", "Si", "Si", "Si", "Si", "Si", "Ge", "Ge", "Ge", "Ge", "Ge", "Si", "Si", "Si", "Si", "Si", "Ge", "Ge", "Ge", "Ge", "Ge", "Si", "Si", "Si", "Si", "Si", "Ge", "Ge", "Ge", "Ge", "Ge", "Si", "Si", "Si", "Si", "Si", "Ge", "Ge", "Ge", "Ge", "Ge", "Si", "Si", "Si", "Si", "Si", "Ge", "Ge", "Ge", "Ge", "Ge", "Si", "Si", "Si", "Si", "Si", "Ge", "Ge", "Ge", "Ge", "Ge", "Si", "Ge", "Ge", "Ge", "Ge", "Si", "Si", "Si", "Si", "Ge", "Ge", "Ge", "Si", "Si", "Ge", "Si", "Si", "Ge", "Si", "Ge", "Si", "Si", "Ge", "Si", "Ge", "Ge", "Ge", "Si", "Ge", "Si", "Si", "Si", "Si", "Ge", "Ge", "Y", "Y", "Y", "Y", "Y", "Y", "Ga", "Ga", "Ga", "Ga", "Ga", "Ga", "Ga", "Ga", "Ga", "Ga", "Ga", "Ga", "Y", "Y", "Y", "Y", "Y", "Y", "Ga", "Ga", "Ga", "Ga", "Ga", "Ga", "Ga", "Ga", "Ga", "Ga", "Ga", "Ga", "Y", "Y", "Y", "Y", "Y", "Y", "Ga", "Ga", "Ga", "Ga", "Ga", "Ga", "Ga", "Ga", "Ga", "Ga", "Ga", "Ga", "Y", "Y", "Y", "Y", "Y", "Y"], "cartesian_positions_angstrom": [[-2.474, -2.062, -14.852], [-4.418, -7.557, -14.829], [-10.209, -5.773, -14.828], [-8.255, -0.354, -14.812], [-4.468, 1.658, -14.791], [-6.355, -3.885, -14.76], [-0.501, -1.028, -13.781], [-6.387, -8.471, -13.636], [-2.47, -6.672, -13.619], [-6.446, 0.787, -13.587], [-8.33, -4.899, -13.466], [-4.338, -2.959, -13.45], [-1.428, -3.935, -12.628], [-3.242, -0.047, -12.605], [-3.546, -9.49, -12.533], [-5.367, -5.679, -12.489], [-7.57, -2.274, -12.405], [-5.446, 3.483, -12.377], [-0.639, -1.491, -11.408], [-6.404, -8.069, -11.291], [-2.621, -7.061, -11.141], [-6.313, 0.004, -11.189], [-4.146, -2.523, -10.516], [-7.804, -6.12, -10.14], [-9.509, -4.112, -10.111], [-8.444, -0.445, -10.065], [-6.305, -4.23, -10.027], [-5.371, 1.877, -9.929], [-11.576, -5.478, -9.83], [-1.954, -4.086, -9.733], [-3.949, -5.502, -9.742], [-3.714, 0.18, -9.686], [-5.661, -9.623, -9.623], [-5.965, -2.859, -7.95], [-9.832, -2.876, -7.934], [-7.919, -1.438, -7.897], [-7.773, 4.244, -7.826], [-7.812, -6.958, -7.852], [-3.952, -1.356, -7.808], [-1.909, -2.687, -7.817], [-5.876, 2.783, -7.802], [-3.901, -6.918, -7.795], [-5.842, -8.272, -7.694], [-3.95, 0.017, -5.847], [-7.828, -5.545, -5.911], [0.031, 0.018, -5.843], [-3.888, -5.519, -5.87], [-7.858, -0.025, -5.92], [-5.87, -4.158, -5.904], [-5.918, 1.376, -5.879], [-1.937, -4.131, -5.887], [-1.945, 1.35, -5.838], [-9.784, -4.151, -5.892], [-5.881, -8.317, -3.921], [-5.881, -2.772, -3.921], [-9.802, -2.772, -3.921], [-1.96, -2.772, -3.921], [-5.881, 2.772, -3.921], [-3.921, -1.386, -3.921], [-7.841, -6.931, -3.921], [-7.841, 4.158, -3.921], [-3.921, -6.931, -3.921], [-7.841, -1.386, -3.921], [-3.921, -5.545, -1.96], [-3.921, 0.0, -1.96], [-7.841, 0.0, -1.96], [-11.762, -5.545, -1.96], [-7.841, -5.545, -1.96], [-1.96, 1.386, -1.96], [-5.881, -4.158, -1.96], [-9.802, -4.158, -1.96], [-1.96, -4.158, -1.96], [-5.881, 1.386, -1.96], [-1.96, -2.772, 0.0], [-5.881, -8.317, 0.0], [-5.881, 2.772, 0.0], [-9.802, -2.772, 0.0], [-5.881, -2.772, 0.0], [-3.921, -6.931, 0.0], [-3.921, -1.386, 0.0], [-7.841, -1.386, 0.0], [-7.841, 4.158, 0.0], [-7.841, -6.931, 0.0], [-11.762, -5.545, 1.96], [-3.921, -5.545, 1.96], [-7.841, -5.545, 1.96], [-7.841, 0.0, 1.96], [-3.921, 0.0, 1.96], [-1.96, -4.158, 1.96], [-1.96, 1.386, 1.96], [-5.881, 1.386, 1.96], [-9.802, -4.158, 1.96], [-5.881, -4.158, 1.96], [-9.802, -2.772, 3.921], [-1.96, -2.772, 3.921], [-5.881, -2.772, 3.921], [-5.881, 2.772, 3.921], [-5.881, -8.317, 3.921], [-7.841, 4.158, 3.921], [-3.921, -6.931, 3.921], [-7.841, -6.931, 3.921], [-7.841, -1.386, 3.921], [-3.921, -1.386, 3.921], [-7.851, -0.016, 5.889], [0.002, 0.013, 5.857], [-3.923, -0.008, 5.908], [-7.817, -5.543, 5.88], [-3.924, -5.564, 5.897], [-9.785, -4.162, 5.877], [-1.978, -4.174, 5.873], [-5.861, -4.153, 5.895], [-5.892, 1.368, 5.858], [-1.96, 1.368, 5.869], [-5.893, 2.833, 7.746], [-7.792, -6.969, 7.797], [-7.883, 4.159, 7.785], [-7.829, -1.422, 7.846], [-3.919, -6.973, 7.845], [-1.984, -2.778, 7.828], [-9.804, -2.818, 7.866], [-5.847, -8.364, 7.843], [-5.855, -2.781, 7.885], [-3.921, -1.368, 7.915], [-5.855, 1.491, 9.68], [-1.991, -4.26, 9.711], [-7.808, -5.574, 9.732], [-7.784, 0.036, 9.748], [-9.835, -4.301, 9.769], [-0.102, -0.072, 9.778], [-3.893, 0.163, 9.804], [-5.844, -4.183, 9.851], [-3.913, -5.665, 9.859], [-5.83, -9.558, 9.933], [-5.858, 2.928, 11.618], [-7.936, 4.011, 11.655], [-7.941, -1.334, 11.698], [-9.632, -3.025, 11.75], [-7.713, -6.752, 11.803], [-1.948, -3.279, 11.937], [-3.771, -6.869, 11.987], [-6.138, -3.262, 12.101], [-3.923, -0.187, 12.165], [-5.83, -8.413, 12.243], [-3.999, -2.419, 13.012], [-7.98, -4.456, 13.055], [-9.575, -0.042, 13.089], [-5.849, 1.17, 13.21], [-11.512, -5.486, 13.321], [-4.781, -5.006, 14.418], [-6.709, -1.253, 14.457], [-2.587, 0.696, 14.49], [-10.622, -3.104, 14.508], [-8.728, -6.888, 14.546], [-8.446, 2.509, 14.526], [-5.712, -7.676, 15.396], [-3.73, -2.225, 15.451], [-7.717, -4.036, 15.455], [-9.62, -0.262, 15.5], [-5.606, 1.493, 15.635], [-7.614, 5.12, 15.683], [-5.692, -3.146, 16.677], [-3.782, -6.761, 16.718], [-1.838, -1.234, 16.738], [-7.652, 0.583, 16.754], [-3.644, 2.464, 16.78], [-9.602, -4.938, 16.785], [-6.638, 3.334, 17.959], [-8.657, -2.178, 17.909], [-4.721, -0.367, 17.908], [-4.701, -9.55, 17.902], [-6.695, -5.876, 17.904], [-2.754, -4.021, 17.901], [-9.612, -4.963, 19.177], [-7.66, 0.558, 19.162], [-3.728, 2.424, 19.174], [-3.723, -6.782, 19.142], [-5.703, -3.129, 19.112], [-1.79, -1.288, 19.146], [-7.682, 5.223, 20.287], [-9.63, -0.317, 20.323], [-5.694, 1.49, 20.304], [-5.684, -7.721, 20.303], [-7.658, -4.02, 20.299], [-3.76, -2.192, 20.303], [-8.644, 2.438, 21.506], [-10.608, -3.097, 21.509], [-6.681, -1.269, 21.518], [-2.755, 0.579, 21.502], [-8.631, -6.812, 21.52], [-4.723, -4.958, 21.519], [-7.675, 5.21, 22.706], [-9.633, -0.316, 22.742], [-5.697, 1.493, 22.722], [-5.7, -7.742, 22.726], [-7.643, -4.053, 22.71], [-3.728, -2.19, 22.724], [-1.78, -1.248, 23.905], [-3.753, -6.796, 23.895], [-7.661, 0.604, 23.872], [-3.748, 2.417, 23.879], [-9.625, -4.95, 23.843], [-5.702, -3.111, 23.865], [-2.754, -4.014, 25.119], [-4.682, -9.601, 25.111], [-8.638, -2.156, 25.063], [-4.734, -0.38, 25.134], [-6.68, 3.389, 25.102], [-6.708, -5.901, 25.081]]}}], "notes_on_the_results": {"notes": ["in 2 of its 4 cells the two crystals have mixed, so the interface isn't abrupt: the barrier there is that of the mixed layer found, and not of the contact's own crystal and face, and the interface energy includes the heat of that reaction, as far as this thin cell and short search let it go", "the search could add or remove atoms at the chemical potentials given, as if from a reservoir, and the interface energy includes what that gained; had the two crystals been their only source, with pure elements left over, the same cells would give 1.13 J/m², or less if those elements reacted in turn"]}, "run_times": ["structure search with the learned potential PET-MAD, 8 runs (113 to 208 atoms): 542 to 1,461 s each on 16 vCPUs (AMD EPYC).", "r²SCAN relaxation in our DFT code, 2 runs (113 to 150 atoms): 302 to 1,722 s each on 16 vCPUs (Intel Xeon).", "r²SCAN single point in our DFT code (150 atoms): 532 s on 16 vCPUs (AMD EPYC).", "r²SCAN relaxation in our DFT code, 2 runs (197 to 208 atoms): 220 to 393 s each on 60 vCPUs (AMD EPYC).", "r²SCAN single point in our DFT code, 2 runs (197 to 208 atoms): 99 to 122 s each on 60 vCPUs (AMD EPYC).", "r²SCAN single point in our DFT code (113 atoms): 93 s on 16 vCPUs (AMD EPYC)."]}